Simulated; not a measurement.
{"formula": "RhZn2", "space_group": "Cmcm", "property": "plasma frequency and Fermi velocity", "method": {"name": "r²SCAN", "program": "The DFT code and BoltzTraP2 26.3.1", "known_error": "In our tests on 28 metals, its plasma frequencies missed the measured ones by 13% in the median and were mostly too high, most of all in the magnets Fe and FeSn, at 1.7 and 2.6 times the measured."}, "notes": ["BoltzTraP2 interpolated the bands from 1026 irreducible k-points. The sums over the Fermi surface are at 300 K, without spin–orbit coupling. The plasma frequency is Drude's, unscreened. All electrons are taken to have one mean free path λ, which isn't calculated. Correlations that make electrons heavier are left out."], "structure": {"cell": {"a": 3.001, "b": 12.97, "c": 4.143}, "sites": [["Rh", "4c", 0, 0.1016, 0.25], ["Zn", "4c", 0, 0.4354, 0.25], ["Zn", "4c", 0, 0.767, 0.25]], "relaxed_in": "r²SCAN", "starting_structure": "a calculated one from the Alexandria database"}, "values": {"plasma_frequency_eV": 5.17, "rms_fermi_velocity_1e5_m_per_s": 8.05, "resistivity_times_mean_free_path_1e-16_ohm_m2": 15.2, "lowest_plasma_frequency_eV": 4.17, "highest_plasma_frequency_eV": 6.61, "resistivity_times_mean_free_path_along_best_axis_1e-16_ohm_m2": 9.62, "resistivity_times_mean_free_path_along_worst_axis_1e-16_ohm_m2": 21.9}, "ground_state": {"method": "r²SCAN", "program": "dft", "energy_above_hull_meV_per_atom": 0, "magnetic_order": "none"}, "notes_on_the_results": {"notes": ["The plasma frequency is 6.61 eV along c, 4.36 along b and 4.17 along a, with a root mean square of 5.17. On their own k-mesh, these sums have 0.21 states per eV and atom at the Fermi level.", "The resistivity times λ is 9.62 × 10⁻¹⁶ Ω m² along c, 20.9 along b and 21.9 along a, with a harmonic mean of 15.2."]}, "run_times": {"this_property": ["r²SCAN single point with band energies, 3 runs (6 atoms, 560 k-points): from 13 s (bands at 168 k-points) to 19 s (bands at 320 k-points) on 4 vCPUs (AMD EPYC), summing to 51 s.", "r²SCAN single point with band energies, 2 runs (6 atoms, 560 k-points): 7 s (bands at 429 k-points) and 16 s (bands at 1,026 k-points) on 16 vCPUs (AMD EPYC).", "BoltzTraP2, band interpolation and Boltzmann transport, 3 runs (6 atoms, 3 bands): from 10 s (168 irreducible k-points) to 12 s (429 irreducible k-points) on 4 vCPUs (Intel Xeon), summing to 33 s.", "Together these used 12 vCPU-minutes."]}}